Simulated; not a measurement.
{"property": "core-level binding energies and their shifts (XPS)", "surface": "bare Ge(100), with buckled dimers (p(2×2))", "species": "What this step leaves on the surface.", "step": "Further dissociation, on bare Ge(100), with buckled dimers (p(2×2)): first AlMe₃ monomer dissociates at its bond to Me; and in this step the fragment gives Me to the face", "equation": "AlMe₂* → AlMe* + Me*", "notation": "A star marks what is bound to the surface. Me is methyl.", "molecules": ["AlMe₃, trimethylaluminium (TMA)"], "structure_from": "r²SCAN+rVV10 in our DFT code relaxed it, after a search with a learned potential. In that functional the step's energy is -0.58 eV, where a negative one is downhill. That doesn't show that the step occurs, and the product may have lower forms.", "series": ["Core levels after a step on several surfaces: first AlMe₃ monomer dissociates at its bond to Me; and in this step the fragment gives Me to the face, changing the surface", "Core levels after a step on bare Ge(100), with buckled dimers (p(2×2)): first MMe₃ dissociates at its bond to Me; and in this step the fragment gives Me to the face, changing the central atom M", "Core levels after a step on bare Ge(100), with buckled dimers (p(2×2)): AlMe₃ monomer loses one Me after another, the first as it arrives from the gas, changing the number of ligands already lost"], "slab": "The slab was cut from the bulk crystal, with 7 atomic layers and an H-capped back. The lowest 2 layers and their H are held. Here its cell has 56 Ge, 25 H, Al and 3 C in all, on 1.28 nm², which makes 0.78 of the added species per nm². The p(2×2) buckling stands in for the real face's closely related c(4×2).", "definition": "A binding energy is the energy that takes one electron out of that atom's core shell, with the other electrons relaxed and the nuclei held, as in the main line of an X-ray photoelectron spectrum (XPS). It counts from the clean face's vacuum level, with the substrate's own lines held where they are on the clean face, as spectra are aligned in practice. A measured spectrum counts from the sample's Fermi level, and so lies several eV lower, so it's the distances between the lines here, the substrate's included, that compare with one. A shift is this line less the other, so that a positive one is a higher binding energy. Its initial-state part is the change in the depth of the shell's Kohn–Sham level without a hole, and its final-state part is the rest, which is negative where the hole is better screened. Satellites, multiplets and vibrations are left out.", "method": "Plane-wave PAW DFT in VASP 6.6.1, in r²SCAN, HSE06 and PBEsol, all on that one structure, with a cutoff of 450 eV, real-space projectors, Gaussian smearing of 0.05 eV, a shifted 2×2 mesh, and the Coulomb kernel cut off across the vacuum. The PAW files are Ge_d, H, Al_GW and C. Each energy is the difference of two self-consistent total energies, with and without the hole (ΔSCF). The hole is spherical and has no spin, and the rest of the core is frozen. The runs have no spin. The electron leaves the slab. Our own classical correction turns the thin slab, with a hole in every cell, into a thick solid with one hole. It treats the hole as a charge in a layered dielectric (after Komsa and Pasquarello, Phys. Rev. Lett. 110, 095505, 2013), whose permittivity is the slab's own answer to a field in r²SCAN. With a hole the bands' fillings are held, with few or no empty bands, so VASP's warnings of too few bands and of their order are expected. The energy is minimised until a step gains under 3 meV, or for at most 16 steps (twice, if those still gain over 30), in PBEsol from the ground state's orbitals, and then in each other functional from the last one's. That aims at the state which grows out of the ground state, though where the hole pulls an empty level down, electrons can drift into it. Ge's 3d shell is in the valence, so a hole in its 3p shell stands in for one in 3d. HSE06 took one point of that mesh, plus r²SCAN's change from there to the whole mesh. Charges are Bader's, from critic2, and count the hole's own. They're only a rough guide to a shift, since a hole makes its atom's basin swell, and the border between two atoms of one element moves easily. So a species' gain of Bader electrons overstates what the hole draws from the slab, most of all where its atom is bonded to the surface. A bond here is a distance within about 0.4 Å of the sum of two covalent radii. For H that is 0.3 Å, so a line's fragment may be named without an H that bridges to the surface.", "scale": "The calculation gives only differences, so each functional is made to match one measured line of each element, which no shift depends on: Al 2p3/2 at 72.7 eV from the Fermi level in aluminium (as given by Preobrajenski et al., 2021), with HSE06 made to match r²SCAN on AlCl3 gas instead; C 1s at 290.84 eV in CH4 gas (as given by Wang and Chong, 2025); Ge 3d5/2 at 36.85 eV in GeH4 gas (our estimate from the unresolved doublet's 36.9 eV in Perry and Jolly, 1973, on a later calibration). ", "known_errors": "Our lab check was on bare and ended faces of Si, Ge, diamond and SiC, small organic molecules on Si and Ge, and bare III–V faces. r²SCAN missed 31 measured shifts between two lines of one element in one sample by 0.12 eV on average, or 25% of their mean size (HSE06 by 0.12 eV and PBEsol by 0.14 eV), and by 0.6 at most, and had the right sign in 24 of the 25 of 0.2 eV or more. It missed 6 distances between lines of unlike elements by 0.17 eV on average, or 0.06% (HSE06 by 0.16 eV and PBEsol by 0.24 eV), and by 0.3 at most. In a change of those from one species or surface to another it missed by 0.23 eV, or 25% of the changes' mean size. That met our own marks. It had no case like this one, with such a species on this sort of substrate, so these values' errors may be larger. The scale of Al is set in a metallic crystal, and carries over to other materials less well. On such scales r²SCAN's binding energies of gases were off from measurements by -0.1 to +0.1 eV for Sn, -1.2 to -0.3 eV for Ti, -1.1 to -0.3 eV for Cr, +0.3 to +0.4 eV for Fe and +0.2 to +0.9 eV for Co (at most 0.3%), and no other element was tested. A distance between such a line and another element's has that error too, and shifts between like compounds should be surer. On the molecules by which we chose the PAW files, r²SCAN's shifts differed on average from those of all-electron PySCF, whose whole core relaxes, by 0.15 eV for Al (6%; 6 molecules; 0.09 eV in the final-state part alone), 0.05 eV for C (1%; 10 molecules; 0.03 eV in the final-state part alone) and 0.04 eV for Ge (1%; 5 molecules; 0.10 eV in the final-state part alone). In tests on a few insulators and semiconductors, a line moved by 0.03 eV on average and 0.16 at most with the holes twice as far apart, at the same coverage (21 holes, in PBEsol); by 0.03 eV on average and 0.10 at most with a thicker slab (9 holes, in PBEsol); by 0.01 eV on average and 0.08 at most with a finer k-mesh (15 holes, in PBEsol); by 0.03 eV on average and 0.13 at most with a cutoff of 600 eV and exact projectors (9 holes, in r²SCAN). No shift of a surface species from a free molecule was checked against measurements, and such a one also has the error of the face's vacuum level. The lines are for this coverage, and include the field of the species in the other cells. In three PBEsol tests outside metals, a quarter of the coverage moved a line by 0.14 to 0.37 eV, or 14 to 27% of the species' change to the vacuum level. A line also depends on its structure: bonds 0.02 Å shorter moved one molecule's Hf 4f by 0.22 eV.", "substrate": {"about": "Its own lines are of a hole on one atom near the clean slab's middle, which is only 4 Å under its outermost atoms, moved by their initial-state shifts to the mean of that element's atoms there.", "binding_energy_eV": {"Ge 3d5/2": {"r²SCAN": 33.8, "HSE06": 33.82, "PBEsol": 33.82}}, "standard_deviation_of_those_atoms'_levels_in_r²SCAN_eV": {"Ge": 0.07}, "electronic_permittivity_in_the_slab's_middle_in_r²SCAN": 15.4, "change_of_the_vacuum_level_from_the_clean_face's_in_r²SCAN_eV": -0.47}, "lines": [{"line": "Al 2p3/2", "atom": "Al1", "which_is": "Al in CH3Al, bonded to C, and to 3 Ge of the surface", "atoms_like_it_with_itself": 1, "bond_lengths_ang": {"C": [1.95], "surface Ge": [2.48, 2.49, 2.8]}, "height_over_the_clean_face's_outermost_heavy_atom_ang": 0.9, "binding_energy_eV": {"r²SCAN": 77.84, "HSE06": 77.83, "PBEsol": 77.76}, "shifts": [{"from": "free AlMe3's Al bonded to 3 C", "eV": {"r²SCAN": -1.5, "HSE06": -1.47, "PBEsol": -1.56}, "initial-state_part_in_r²SCAN_eV": 1.77, "final-state_part_in_r²SCAN_eV": -3.27}], "in_r²SCAN": {"bader_charge_without_and_with_the_hole_e": [1.85, 0.86], "species'_gain_of_bader_electrons_with_the_hole": 1.64, "correction_for_the_hole's_images_already_included_eV": 2.24}}, {"line": "C 1s", "atom": "C2", "which_is": "C in CH3, bonded to 3 H, and to Ge of the surface", "atoms_like_it_with_itself": 2, "bond_lengths_ang": {"H": [1.09, 1.09, 1.09], "surface Ge": [1.97]}, "height_over_the_clean_face's_outermost_heavy_atom_ang": 1.4, "binding_energy_eV": {"r²SCAN": 288.6, "HSE06": 288.59, "PBEsol": 288.61}, "shifts": [{"from": "free AlMe3's C bonded to 3 H and Al", "eV": {"r²SCAN": -0.85, "HSE06": -0.89, "PBEsol": -0.94}, "initial-state_part_in_r²SCAN_eV": 1.45, "final-state_part_in_r²SCAN_eV": -2.3}], "in_r²SCAN": {"bader_charge_without_and_with_the_hole_e": [-0.41, -1.19], "species'_gain_of_bader_electrons_with_the_hole": 0.42, "range_of_the_like_atoms'_initial-state_shifts_from_this_one_eV": [0.0, 0.12], "correction_for_the_hole's_images_already_included_eV": 2.45}}, {"line": "C 1s", "atom": "C3", "which_is": "C in CH3Al, bonded to 3 H and Al", "atoms_like_it_with_itself": 1, "bond_lengths_ang": {"H": [1.09, 1.09, 1.09], "Al": [1.95]}, "height_over_the_clean_face's_outermost_heavy_atom_ang": 1.8, "binding_energy_eV": {"r²SCAN": 288.23, "HSE06": 288.23, "PBEsol": 288.26}, "shifts": [{"from": "free AlMe3's C bonded to 3 H and Al", "eV": {"r²SCAN": -1.22, "HSE06": -1.25, "PBEsol": -1.29}, "initial-state_part_in_r²SCAN_eV": 0.94, "final-state_part_in_r²SCAN_eV": -2.16}], "in_r²SCAN": {"bader_charge_without_and_with_the_hole_e": [-0.73, -1.43], "species'_gain_of_bader_electrons_with_the_hole": 0.39, "correction_for_the_hole's_images_already_included_eV": 2.53}}, {"line": "Ge 3d5/2", "atom": "Ge4", "which_is": "surface Ge bonded to 4 Ge, and to Al of the species", "atoms_like_it_with_itself": 1, "bond_lengths_ang": {"Ge": [2.41, 2.46, 2.52, 2.54], "species Al": [2.8]}, "height_over_the_clean_face's_outermost_heavy_atom_ang": -1.9, "binding_energy_eV": {"r²SCAN": 33.52, "HSE06": 33.54, "PBEsol": 33.56}, "shifts": [{"from": "the substrate's own line", "eV": {"r²SCAN": -0.28, "HSE06": -0.28, "PBEsol": -0.26}, "initial-state_part_in_r²SCAN_eV": -0.25, "final-state_part_in_r²SCAN_eV": -0.03}], "in_r²SCAN": {"bader_charge_without_and_with_the_hole_e": [-0.22, -0.54], "correction_for_the_hole's_images_already_included_eV": 2.17}}, {"line": "Ge 3d5/2", "atom": "Ge5", "which_is": "surface Ge bonded to 3 Ge, and to Al of the species", "atoms_like_it_with_itself": 2, "bond_lengths_ang": {"Ge": [2.51, 2.51, 2.52], "species Al": [2.49]}, "height_over_the_clean_face's_outermost_heavy_atom_ang": -0.3, "binding_energy_eV": {"r²SCAN": 33.47, "HSE06": 33.51, "PBEsol": 33.53}, "shifts": [{"from": "the substrate's own line", "eV": {"r²SCAN": -0.33, "HSE06": -0.31, "PBEsol": -0.3}, "initial-state_part_in_r²SCAN_eV": -0.33, "final-state_part_in_r²SCAN_eV": 0.0}], "in_r²SCAN": {"bader_charge_without_and_with_the_hole_e": [-0.54, -0.78], "correction_for_the_hole's_images_already_included_eV": 2.22}}, {"line": "Ge 3d5/2", "atom": "Ge6", "which_is": "surface Ge bonded to 3 Ge, and to C of the species", "atoms_like_it_with_itself": 2, "bond_lengths_ang": {"Ge": [2.44, 2.45, 2.51], "species C": [1.97]}, "height_over_the_clean_face's_outermost_heavy_atom_ang": -0.4, "binding_energy_eV": {"r²SCAN": 33.8, "HSE06": 33.84, "PBEsol": 33.82}, "shifts": [{"from": "the substrate's own line", "eV": {"r²SCAN": 0.0, "HSE06": 0.02, "PBEsol": 0.0}, "initial-state_part_in_r²SCAN_eV": -0.17, "final-state_part_in_r²SCAN_eV": 0.17}], "in_r²SCAN": {"bader_charge_without_and_with_the_hole_e": [0.4, 0.07], "range_of_the_like_atoms'_initial-state_shifts_from_this_one_eV": [0.0, 0.14], "correction_for_the_hole's_images_already_included_eV": 2.24}}], "agreement_of_the_functionals": {"shifts_whose_sign_they_agree_on": 5, "shifts_whose_sign_they_disagree_on": 0, "other_shifts_within_0.1_eV_of_zero_in_one_or_more": 1, "their_mean_span": "0.05 eV, or 7% of the shifts' mean size"}, "clean_face's_top_atoms'_binding_energies_in_r²SCAN_eV": ["Ge bonded to 3 Ge, 0.0 Å deep: 33.29", "Ge bonded to 4 Ge, 1.6 Å deep: 33.65", "Ge bonded to 3 Ge, 0.8 Å deep: 33.86"], "structure": {"about": "In Å, with z along the outward normal. The atoms with lines are numbered, and the rest of the species and the slab's nearest atoms follow.", "cell_ang": [[11.313, 0.0, 0.0], [0.0, 11.313, 0.0], [0.0, 0.0, 23.0]], "atoms": ["Al1 0.00 0.00 0.00", "C2 1.63 -4.47 0.52", "C3 -1.32 1.10 0.93", "Ge4 0.33 -0.32 -2.76", "Ge5 2.07 0.65 -1.22", "Ge6 1.13 -3.96 -1.31", "C 4.45 -1.59 0.53", "H 3.60 -1.93 1.11", "H 4.89 -0.72 1.01", "H 5.19 -2.39 0.47", "H 1.95 -3.60 1.09", "H 2.45 -5.19 0.48", "H 0.78 -4.93 1.01", "H -1.45 0.72 1.95", "H -1.04 2.15 0.98", "H -2.29 1.03 0.42", "Ge 3.86 -1.10 -1.29", "Ge 1.69 -1.69 -4.20", "Ge 2.97 -2.98 -2.58", "Ge 0.06 -5.82 -2.51", "Ge -1.21 1.21 -3.90", "Ge -0.55 -2.11 -1.19", "Ge 3.12 2.58 -2.43", "Ge -1.61 4.49 -0.92", "Ge -4.74 1.97 -1.71", "Ge -2.57 2.77 -2.50"]}, "run_times": ["the ground state of a slab in VASP, in PBEsol and then r²SCAN, with its answer to a field (85 atoms): 1,122 s on 16 vCPUs (AMD EPYC).", "the ground state of a slab in VASP, in PBEsol and then r²SCAN and then HSE06 (85 atoms): 2,365 s on 16 vCPUs (AMD EPYC).", "a core hole of a slab in VASP, in PBEsol and then r²SCAN, 6 runs (85 atoms): 438 to 797 s each on 16 vCPUs (AMD EPYC, Intel Xeon).", "a core hole of a slab in VASP, in PBEsol and then r²SCAN and then HSE06, 6 runs (85 atoms): 1,142 to 1,795 s each on 16 vCPUs (AMD EPYC, Intel Xeon)."]}